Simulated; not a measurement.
{"formula": "K3Ta2S11", "space_group": "C2/c", "property": "Bader charges", "method": {"name": "r²SCAN+rVV10, with Bader's analysis of the density", "program": "our DFT code", "known_error": "In our tests on over 100 crystals, our DFT code's and VASP's mean charges of an element differed by 0.01 e in the median, and by about 0.3 e at most, in perchlorates, where our DFT code's match a calculation with all the electrons."}, "notes": ["Sites are numbered by element in the order of the structure's list, and are given only where an element's atoms differ by 0.05 e or more.", "A Bader charge is not an oxidation state: in a salt it's usually smaller, and in an alloy it also counts how the atoms share the space.", "Our own script averages the atoms' charges, and gives any maximum of the density on a bond between two like atoms of a non-metal or metalloid to those atoms.", "The values leave out spin–orbit coupling.", "The remaining notes are on the crystal's structure and ground state.", "The gap in r²SCAN+rVV10 is typically 20 to 30% too narrow, by our tests."], "values": {"mean_charges_e": {"K": 0.85, "Ta": 2.08, "S": -0.61}, "charges_of_unlike_sites_e": {"S1": -0.52, "S2": -1.01, "S3": -0.53, "S4": -0.55, "S5": -0.56, "S6": -0.56, "S7": -0.51, "S8": -0.47, "S9": -0.5, "S10": -0.96, "S11": -0.54}, "mean_basin_volumes_Å3": {"K": 21.5, "Ta": 12.1, "S": 28.9}}, "structure": {"cell": {"a": 35.525, "b": 7.815, "c": 12.102, "beta": 100.4}, "sites": [["K", "8f", 0.0326, 0.1757, 0.094], ["K", "8f", 0.1174, 0.2751, 0.8296], ["K", "8f", 0.2092, 0.3466, 0.2569], ["Ta", "8f", 0.0824, 0.2021, 0.4272], ["Ta", "8f", 0.1775, 0.2151, 0.5812], ["S", "8f", 0.038, 0.4413, 0.4282], ["S", "8f", 0.0452, 0.0155, 0.8519], ["S", "8f", 0.0498, 0.3039, 0.5785], ["S", "8f", 0.1054, 0.3282, 0.269], ["S", "8f", 0.1188, 0.044, 0.5969], ["S", "8f", 0.132, 0.4527, 0.5517], ["S", "8f", 0.1405, 0.1387, 0.3543], ["S", "8f", 0.1641, 0.0952, 0.0547], ["S", "8f", 0.1838, 0.4933, 0.497], ["S", "8f", 0.2031, 0.2386, 0.7625], ["S", "8f", 0.2343, 0.1361, 0.5017]], "relaxed_in": "r²SCAN+rVV10", "starting_structure": "a measured one from the Crystallography Open Database"}, "ground_state": {"method": "r²SCAN+rVV10", "program": "our DFT code", "energy_above_hull_meV_per_atom": 1, "magnetic_order": "none"}, "run_times": {"this_property": ["Our DFT code, r²SCAN+rVV10 single point with Bader charges (64 atoms, 30 k-points): 68 s on 16 vCPUs (AMD EPYC)."]}}